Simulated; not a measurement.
{"formula": "SmZn3P3", "space_group": "P6_3/mmc", "property": "effective masses", "method": {"name": "r²SCAN without spin–orbit coupling or phonons, as the bare bands' conductivity masses, averaged over each edge's carriers at 300 K", "program": "Our DFT code and BoltzTraP2 26.3.1"}, "notes": ["A carrier's mass is the harmonic mean over directions.", "The distance to the next band is the least at one k-point, among the states within 0.1 eV of the edge.", "Real 4f levels, which are left out, can lie within the gap, and then take the place of a band edge.", "Spin–orbit coupling splits a degenerate valence top, and can make the holes' density-of-states mass lighter.", "The remaining notes are on the crystal's structure and ground state.", "Sm is calculated as trivalent, with its 4f electrons held in the core, so their moment and levels are left out. Its PAW file is pslibrary's, regenerated with an added f projector that was set by agreement with VASP.", "Sm's empty 4f level may really lie below the conduction band, and narrow the gap."], "caution": "Some of these results are doubtful; see the notes after them.", "values": {"electron_mass_mₑ": 0.47, "electron_masses_by_direction_mₑ": {"in the ab plane": 0.38, "along c": 0.9}, "electron_density_of_states_mass_mₑ": 1.3, "effective_density_of_conduction_states_at_300_K_per_cm3": 3.7e+19, "conduction_bottom_at": "M", "distance_to_the_next_conduction_band_eV": 0.0, "hole_mass_mₑ": 0.43, "hole_masses_by_direction_mₑ": {"in the ab plane": 0.36, "along c": 0.71}, "hole_density_of_states_mass_mₑ": 0.71, "effective_density_of_valence_states_at_300_K_per_cm3": 1.5e+19, "valence_top_at": "Γ", "distance_to_the_next_valence_band_eV": 0.0}, "structure": {"cell": {"a": 4.001, "c": 19.919}, "sites": [["Sm", "2a", 0, 0, 0], ["Zn", "2c", "1/3", "2/3", 0.25], ["Zn", "4f", "1/3", "2/3", 0.6296], ["P", "2d", "1/3", "2/3", 0.75], ["P", "4f", "1/3", "2/3", 0.087]], "relaxed_in": "r²SCAN", "starting_structure": "a calculated one from the Materials Project"}, "ground_state": {"method": "r²SCAN", "program": "our DFT code", "energy_above_hull_meV_per_atom": 0, "magnetic_order_without_4f_moments": "none"}, "notes_on_the_results": {"notes": ["Two bands meet at the valence top.", "The gap of these bands, 0.26 eV, is well under HSE06's, 0.59, so their edges may be other states than the real ones, or have other shapes.", "The remaining notes are on the crystal's structure and ground state.", "In r²SCAN, a gap as narrow as this crystal's is often half the real one, or less."], "on_the_method": {"known_error": "These bands' gap is far from HSE06's, which our tests don't cover, and a light band's mass can then be off by a factor of two or more."}}, "run_times": {"this_property": ["Our DFT code, r²SCAN single point with band energies, 2 runs (14 atoms, 128 k-points): 17 s (bands at 28 k-points) and 24 s (bands at 19 k-points) on 4 vCPUs.", "Our DFT code, r²SCAN single point with band energies, 4 runs (14 atoms, 128 k-points): from 9 s (bands at 98 k-points) to 18 s (bands at 320 k-points) on 16 vCPUs (AMD EPYC), summing to 52 s.", "BoltzTraP2, band interpolation and Boltzmann transport (14 atoms, 7 bands, 234 irreducible k-points): 25 s on 4 vCPUs (AMD EPYC).", "Together these used 18 vCPU-minutes."]}}